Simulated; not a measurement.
{"formula": "Zn2TiWO6", "space_group": "R3", "property": "orbital make-up of the electronic states", "method": {"name": "r²SCAN+U (U = 1.4 eV on Ti and 3 eV on W), with Löwdin's projections of the states", "program": "our DFT code", "known_error": "In our tests on eleven compounds of Cr to Ni, VASP's U, which acts on other orbitals than our DFT code's, gave the d states 1 to 9 points more of the valence edge, in one made the lowest empty state another band's, and moved the d states' centre up by up to 0.4 eV and the anion's p down by up to 0.6 in the five where those were compared, while another choice of orbitals often changes a share by 10 to 60% of itself."}, "notes": ["Our DFT code projects the states on free atoms' orbitals, made orthogonal by Löwdin's method, and our own script averages over energy, so counts and shares are approximate.", "A shell's centre is the mean energy of the middle 80% of its filled states, over all its element's atoms, and its marks are the means around their 10% and 90% points. Its count includes its share of the bonds, so a formally empty shell has one too.", "What a shell has below the lowest energy that is counted, as in the 2s bands of N, O and F, is left out, so its count can be short.", "In our tests against measurement (in arXiv:1505.05245 and arXiv:2007.11150), r²SCAN put the d states of Zn and Cd 1.6 to 3.2 eV too high.", "Energies are from the valence-band top, and states are counted down to −12 eV, or −17 for Zn 3d. A shell may have gaps between its marks, so its centre is a mean and needn't be a level. Weight in a distant band can pull a mark far out, and the centre too.", "The U lowers the filled states of the shell that it acts on and raises the empty ones, so these figures depend on its size.", "The shares of the highest filled and the lowest empty state are means over any states that are degenerate with them. Those within 0.3 eV can differ, since a flatter band nearby can outweigh that state.", "The rest of the states lies in shells that aren't named, such as most elements' outer s, or in no orbital, as between the atoms. Most metals' empty p shells aren't projected on, so their neighbours' counts and shares take in part of that weight.", "These states are calculated without spin–orbit coupling, which would split W 5d.", "The remaining notes are on the crystal's structure and ground state.", "The gap in r²SCAN+U may be too narrow, but a U on Mo or W can also open a gap in a crystal that is really a metal.", "The magnetic orders were compared without spin–orbit coupling, which is strong on W, and can change which is lowest.", "r²SCAN+U can choose the wrong magnetic order, or give one to a crystal that really has none."], "caution": "The crystal's structure or ground state is in some doubt; see the notes after the results.", "structure": {"cell": {"a": 5.163, "c": 13.886}, "sites": [["Zn", "3a", 0, 0, 0], ["Zn", "3a", 0, 0, 0.4885], ["Ti", "3a", 0, 0, 0.2184], ["W", "3a", 0, 0, 0.715], ["O", "9b", -0.0036, 0.6303, 0.9573], ["O", "9b", 0.0438, 0.3509, 0.793]], "relaxed_in": "r²SCAN+U (U = 1.4 eV on Ti and 3 eV on W)", "starting_structure": "a calculated one from the Alexandria database"}, "values": {"filled_shells": {"Zn 3d": {"electrons_per_atom": 9.9, "centre_eV": -6.42, "lower_mark_eV": -7.3, "upper_mark_eV": -4.2}, "Ti 3d": {"electrons_per_atom": 1.9, "centre_eV": -5.23, "lower_mark_eV": -7.3, "upper_mark_eV": -2.1}, "W 5d": {"electrons_per_atom": 3.5, "centre_eV": -4.2, "lower_mark_eV": -7.6, "upper_mark_eV": -0.2}, "O 2p": {"electrons_per_atom": 5.1, "centre_eV": -4.65, "lower_mark_eV": -7.3, "upper_mark_eV": -2.6}}, "shares_within_0.3_eV_of_the_valence_band_top_percent": {"W 5d": 52, "O 2p": 37, "Ti 3d": 6, "Zn 3d": 1, "the rest": 4}, "shares_within_0.3_eV_of_the_conduction_band_bottom_percent": {"Ti 3d": 59, "W 5d": 29, "O 2p": 9, "the rest": 3}, "shares_of_the_highest_filled_state_percent": {"W 5d": 50, "O 2p": 42, "Ti 3d": 3, "Zn 3d": 2, "the rest": 3}, "shares_of_the_lowest_empty_state_percent": {"Ti 3d": 51, "W 5d": 38, "O 2p": 5, "the rest": 5}}, "ground_state": {"method": "r²SCAN+U", "program": "our DFT code", "energy_above_hull_meV_per_atom": 81, "magnetic_order": "antiferromagnetic"}, "notes_on_the_results": {"notes": ["The remaining notes are on the crystal's structure and ground state.", "The lowest calculated mixture of competing phases rests on the fitted energy of W, with which that metal's compounds are usually off by 0.1 eV for each of its atoms, and seldom by over 0.3. Alloys and other metal-rich compounds of W are left out in r²SCAN+U, and one of them might lower the mixture.", "The electrons with a U may settle in several states, and this is the lowest that a search found in this cell."]}, "run_times": {"this_property": ["Our DFT code, r²SCAN+U single point with density of states (20 atoms, 6×6×6 k-mesh, 13×13×13 k-mesh for the density of states, spin-polarised): 1.9 min on 16 vCPUs (AMD EPYC)."]}}